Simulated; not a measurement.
{"formula": "YbAu2Si2", "space_group": "I4/mmm", "property": "surface energy and work function", "of": {"face": "(1 0 3)", "termination": "Au, with Si at 0.24 Å beneath it as cut"}, "method": {"name": "r²SCAN on a slab", "program": "dft", "known_error": "In our r²SCAN tests, work functions were 0.2 eV too low on average and up to 0.7 (37 faces of 16 crystals), and five elements' mean surface energies within 21% of measurement; compounds' are untested."}, "notes": ["The surface stress is rough: in our test on one face of a metal, it went from 0.8 to 1.9 N/m with the mesh and the thickness.", "The slab is bare and stoichiometric. A learned potential (PET-OMat) chose its cut and starting positions, from which r²SCAN relaxed it. A reconstruction may have been missed, and no other thickness was tried.", "The values leave out spin–orbit coupling.", "The remaining notes are on the crystal's structure and ground state.", "r²SCAN binds trivalent Yb too weakly, by about 0.6 eV for each Yb atom beyond its usual error, and divalent YbCl₂ by 0.4, in our tests against measurement. It also puts Yb's filled 4f levels too high, which narrows the gap of a compound of divalent Yb or closes it."], "caution": "Some of these results are doubtful; see the notes after them.", "values": {"surface_energy_J_per_m2": 0.92, "work_function_eV": 4.42, "tensile_surface_stress_averaged_over_directions_N_per_m": 1.0, "outer_atoms_move_out_from_slab_middle_A": {"Au": -0.32}}, "structure": {"cell": {"a": 4.281, "c": 10.079}, "sites": [["Yb", "2a", 0, 0, 0], ["Au", "4d", 0, 0.5, 0.25], ["Si", "4e", 0, 0, 0.3868]], "relaxed_in": "r²SCAN", "starting_structure": "a calculated one from the Materials Project", "slab": {"atoms": 30, "thickness_A": 15.9, "surface_cell": {"a": 4.28, "b": 8.44, "gamma": 104.7}}}, "ground_state": {"method": "r²SCAN", "program": "dft", "energy_above_hull_meV_per_atom": 0, "magnetic_order": "none"}, "notes_on_the_results": {"notes": ["Relaxing moves Au atoms by up to 1.3 Å, so the values are of a face that has rearranged, and may no longer end as it was cut.", "The cut breaks 17.2 Yb–Au (3.31 Å), 11.4 Yb–Si (3.23 Å), 5.7 Au–Au (3.03 Å), 5.7 Au–Si (2.55 Å) and 2.9 Si–Si (2.28 Å) bonds per nm², for the two new faces together.", "The remaining notes are on the crystal's structure and ground state.", "Spin–orbit coupling takes the ground state's density of states at the Fermi level from 0.41 to 0.60 per eV per atom. So large a change may come from a sharp peak, and is then unreliable."]}, "run_times": {"this_property": ["The learned potential PET-OMat, first guess at the structure, which DFT may not use (5 atoms): 6 s on 4 vCPUs (AMD EPYC).", "The learned potential PET-OMat, screening and relaxations of candidate slabs, 3 runs (at most 112 atoms): from 35 s (1 face) to 4.1 min (12 faces) on 16 vCPUs (AMD EPYC), summing to 5.7 min.", "r²SCAN relaxation in a fixed cell, 4 runs (cell with vacuum): from 35 s (30 atoms, 36 k-points, 5 steps) to 88 s (40 atoms, 36 k-points, 6 steps) on 16 vCPUs (AMD EPYC), summing to 4.2 min.", "r²SCAN single point, 6 runs: from 20 s (10 atoms, 1,053 k-points) to 1.9 min (20 atoms, 169 k-points, cell with vacuum) on 16 vCPUs (AMD EPYC), summing to 5.6 min.", "r²SCAN single point, 2 runs (5 atoms): 51 s (2,873 k-points) and 54 s (2,275 k-points) on 4 vCPUs (AMD EPYC).", "Together these used 4.3 vCPU-hours.", "These runs were for 4 cuts of its faces together."]}}